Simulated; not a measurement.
{"material": "amorphous Zr₈₃Ga₁₇ oxide", "family": "optical oxide films and glasses", "design": {"base": "Zr", "second": "Ga", "second_percent": 17, "third": null, "third_percent": 0, "fourth": null, "fourth_percent": 0}, "nominal_atomic_percent": {"Ga": 5.83, "O": 65.69, "Zr": 28.47}, "method": "One cell of this glass, which learned potentials quenched from the melt and DFT then relaxed. One cell's values scatter about the glass's. Springs kept the hot anions from pairing. So fast a quench leaves more disorder than a real glass has, and the composition may really crystallise or unmix. VASP then calculated the cells in r²SCAN+rVV10 at one k-point, without spin. A cell counts as relaxed if no force is over 0.15 eV/Å. A learned potential proposes how the ions follow a strain or a field, and directions in which it slides are pinned. That can leave one cell's modulus a fifth too high. The moduli are Voigt's averages, an upper bound. Neighbours are counted within 1.32 times the cation's usual distance to its three nearest anions, and their means are over the cations. The mean bond length averages each kind of bond's median. The formation energy is from the elements' crystals and molecules, whose runs had their own cutoff and k-meshes, with no correction. The electrons' responses are plain r²SCAN's. The spectrum is of independent electrons on a finer mesh, with the empty bands raised by HSE06's shift. Tauc's line is fitted where α is 30,000 to 200,000 per cm, and no gap is given where it ends well below the cells' lowest transitions. The index is at 633 nm, from ε∞ in a finite field, with that spectrum's dispersion.", "check_against_measurements": {"summary": "Against measurements on dense films and bulk glasses of oxides and oxynitrides, this method's mean error, and its root-mean-square error in a change, were: density 1% low and 5% (45 cases); Young's modulus 18% low and 21% (29 cases); index 1% high and 3% (34 cases); dielectric constant κ 3% low and 37% (76 cases); Tauc gap 13% low and 23% (31 cases, and 1 with no value). Over amorphous materials of all sorts, they were 1% high and 2% for 50 bond lengths, and 1% high and 13% for 53 coordination numbers. No formation energy or thermal conductivity was compared.", "properties": {"density": {"bar": "met", "least_change_taken_as_resolved": "12%"}, "Young's modulus": {"bar": "missed, with an error in a change of 21% (23% among films), against a bar of 11% and 64% for predicting no change", "least_change_taken_as_resolved": "26%"}, "refractive index": {"bar": "missed, with an error in a change of 4.1% among films, against a bar of 3.5% and 19% for predicting no change", "least_change_taken_as_resolved": "7%"}, "dielectric constant κ": {"bar": "missed, with an error in a change of 37% (45% among films), against a bar of 15% and 90% for predicting no change", "least_change_taken_as_resolved": "57%"}, "Tauc gap": {"bar": "missed, with an error in a change of 23%, against a bar of 9% and 39% for predicting no change", "least_change_taken_as_resolved": "26%"}, "mean bond length": {"bar": "missed, with an error in a change of 2.7% among films, against a bar of 2% and 22% for predicting no change", "least_change_taken_as_resolved": "4%"}, "mean coordination number": {"bar": "missed, with an error in a change of 13% (15% among films), against a bar of 10% and 69% for predicting no change", "least_change_taken_as_resolved": "17%"}}}, "known_limit": "In the comparison with measurements, five of nine films with much La or Zr had a calculated κ of 1.6 to 1.8 times the measured one, though two of LaLuO₃ had a third too little. So a rise in κ that comes from adding either may not be real.", "atoms_in_the_cell": {"Ga": 6, "O": 67, "Zr": 29}, "density_g_per_cm3": 5.262, "youngs_modulus_gpa": 121.947, "mean_coordination": 6.171, "mean_bond_length_angstrom": 2.097, "formation_energy_ev_per_atom": -3.383, "static_dielectric_constant": 22.387, "refractive_index": 2.119, "tauc_gap_ev": 5.086, "bulk_modulus_gpa": 118.215, "shear_modulus_gpa": 45.911, "electronic_dielectric_constant": 4.339, "hse06_gap_between_levels_at_gamma_ev": 5.073, "failures": [], "structure_from_the_learned_potential": {"cubic_cell_side_angstrom": 10.951, "positions_angstrom": {"Ga": [[3.671, 6.442, 3.384], [6.945, 2.757, 7.394], [7.923, 5.038, 9.374], [8.845, 7.901, 4.515], [2.737, 4.6, 8.731], [6.916, 9.353, 10.621]], "O": [[0.795, 10.199, 5.08], [5.103, 9.004, 9.442], [3.621, 10.222, 0.76], [9.744, 5.702, 2.118], [8.74, 3.302, 7.072], [0.219, 2.811, 10.324], [1.092, 4.732, 1.498], [3.244, 1.699, 6.024], [1.874, 9.721, 7.353], [2.715, 10.295, 3.23], [0.394, 3.644, 6.846], [4.888, 10.546, 4.634], [2.362, 5.469, 4.552], [6.888, 3.599, 9.072], [9.572, 3.255, 1.446], [3.132, 3.256, 0.548], [6.872, 0.839, 3.389], [8.278, 5.244, 0.249], [4.364, 8.163, 2.953], [2.835, 0.402, 9.474], [10.474, 0.785, 7.472], [4.216, 10.541, 7.378], [9.84, 0.34, 2.561], [9.232, 8.885, 6.084], [8.719, 9.243, 0.473], [6.638, 0.029, 9.821], [6.009, 3.535, 5.984], [10.231, 6.98, 10.772], [0.704, 9.392, 1.635], [4.843, 6.354, 4.928], [7.95, 0.983, 0.969], [0.178, 4.149, 4.362], [3.41, 8.429, 5.494], [9.38, 6.259, 7.28], [3.74, 7.234, 0.321], [4.102, 5.08, 2.205], [6.169, 8.762, 6.672], [6.17, 3.544, 3.426], [7.731, 9.17, 8.666], [0.008, 0.142, 10.346], [2.371, 2.81, 8.87], [10.216, 6.569, 4.686], [8.8, 1.968, 9.729], [6.807, 1.004, 6.499], [6.875, 6.344, 8.553], [3.135, 4.583, 6.943], [2.051, 6.879, 2.369], [6.53, 3.523, 0.889], [9.123, 8.348, 2.757], [1.164, 6.676, 7.067], [8.398, 4.302, 4.436], [9.798, 4.738, 9.189], [1.049, 1.404, 1.498], [1.778, 8.643, 10.315], [7.167, 6.019, 2.691], [6.736, 7.493, 0.042], [10.536, 8.599, 8.603], [7.448, 6.839, 5.372], [1.353, 1.826, 4.305], [5.512, 1.753, 8.53], [4.126, 5.112, 9.857], [6.313, 9.812, 1.481], [7.274, 9.205, 4.086], [4.26, 1.779, 3.277], [3.676, 7.3, 8.198], [1.405, 5.451, 9.789], [5.123, 1.394, 0.815]], "Zr": [[5.544, 8.505, 4.706], [4.739, 10.878, 2.246], [5.787, 1.66, 4.724], [1.818, 3.391, 5.409], [10.9, 6.589, 8.632], [3.004, 6.607, 6.404], [9.779, 4.753, 5.817], [0.496, 5.795, 3.266], [6.238, 10.474, 7.875], [2.818, 5.412, 0.62], [10.447, 4.735, 0.267], [7.933, 4.217, 2.227], [5.131, 6.934, 9.75], [0.84, 0.26, 3.165], [6.778, 1.924, 10.464], [8.425, 7.161, 1.223], [4.781, 3.12, 1.85], [10.754, 9.17, 10.734], [7.877, 7.749, 7.327], [1.964, 1.779, 10.738], [3.666, 1.542, 7.97], [6.499, 5.112, 4.739], [10.178, 2.534, 8.368], [9.879, 1.41, 0.635], [10.833, 9.897, 6.924], [3.124, 9.346, 8.976], [2.888, 10.348, 5.476], [8.046, 10.307, 2.473], [2.611, 8.719, 1.487]]}}, "structure_relaxed_by_dft": {"cubic_cell_side_angstrom": 10.928, "positions_angstrom": {"Ga": [[3.672, 6.499, 3.329], [6.971, 2.75, 7.36], [7.937, 5.007, 9.348], [8.832, 7.852, 4.495], [2.722, 4.519, 8.711], [6.903, 9.334, 10.594]], "O": [[0.67, 9.99, 5.014], [5.062, 9.018, 9.436], [3.314, 10.525, 0.863], [9.74, 5.691, 2.115], [8.774, 3.272, 7.07], [0.276, 2.782, 10.379], [1.123, 4.747, 1.508], [3.561, 1.808, 5.942], [1.833, 9.857, 7.281], [2.664, 10.242, 3.274], [0.436, 3.627, 6.843], [4.809, 10.553, 4.614], [2.385, 5.473, 4.524], [6.9, 3.57, 9.046], [9.587, 3.244, 1.483], [3.103, 3.244, 0.544], [6.699, 0.804, 3.374], [8.296, 5.219, 0.243], [4.354, 8.241, 2.879], [2.887, 0.353, 9.414], [10.412, 0.782, 7.454], [4.22, 10.524, 7.317], [9.761, 0.324, 2.599], [9.163, 8.829, 6.076], [8.71, 9.24, 0.463], [6.695, 0.03, 9.77], [6.026, 3.585, 5.982], [10.232, 6.973, 10.73], [0.674, 9.354, 1.636], [4.843, 6.402, 4.872], [7.932, 1.011, 1.0], [0.252, 4.068, 4.337], [3.328, 8.451, 5.471], [9.365, 6.208, 7.275], [3.734, 7.242, 0.304], [4.111, 5.11, 2.169], [6.124, 8.701, 6.658], [6.131, 3.522, 3.422], [7.723, 9.114, 8.625], [0.102, 0.164, 10.37], [2.341, 2.723, 8.863], [10.211, 6.512, 4.686], [8.833, 1.963, 9.744], [6.774, 1.009, 6.467], [6.85, 6.303, 8.549], [3.097, 4.558, 6.915], [2.033, 6.932, 2.372], [6.53, 3.539, 0.875], [9.063, 8.335, 2.745], [1.171, 6.704, 7.053], [8.399, 4.248, 4.397], [9.819, 4.693, 9.176], [1.023, 1.409, 1.61], [1.811, 8.673, 10.282], [7.154, 5.998, 2.688], [6.727, 7.47, 0.036], [10.545, 8.589, 8.585], [7.486, 6.757, 5.369], [1.43, 1.539, 4.616], [5.521, 1.732, 8.544], [4.119, 5.1, 9.816], [6.229, 9.817, 1.437], [7.217, 9.175, 4.09], [4.165, 1.827, 3.239], [3.695, 7.283, 8.142], [1.409, 5.421, 9.758], [5.136, 1.408, 0.8]], "Zr": [[5.457, 8.564, 4.699], [4.686, 10.909, 2.282], [5.653, 1.738, 4.754], [1.858, 3.341, 5.416], [10.882, 6.563, 8.613], [2.99, 6.606, 6.341], [9.771, 4.685, 5.793], [0.531, 5.774, 3.268], [6.241, 10.434, 7.849], [2.819, 5.41, 0.593], [10.458, 4.703, 0.276], [7.938, 4.19, 2.228], [5.117, 6.934, 9.711], [0.763, 0.157, 3.191], [6.79, 1.922, 10.447], [8.42, 7.136, 1.214], [4.773, 3.139, 1.811], [10.727, 9.152, 10.69], [7.836, 7.676, 7.296], [2.029, 1.622, 10.806], [3.707, 1.533, 7.944], [6.485, 5.127, 4.688], [10.24, 2.516, 8.404], [9.886, 1.412, 0.68], [10.752, 9.871, 6.878], [3.094, 9.311, 8.828], [2.801, 10.427, 5.408], [7.943, 10.318, 2.479], [2.607, 8.754, 1.428]]}}, "run_times": ["melt and quench on the learned potential PET-MAD-S 1.6 (with VASP's single points, to correct its pressure), 6 runs (99 to 102 atoms): 6,680 to 15,645 s each on 4 vCPUs (AMD EPYC).", "r²SCAN+rVV10 relaxation in VASP, 6 runs (99 to 102 atoms): 601 to 1,948 s each on 16 vCPUs (AMD EPYC, Intel Xeon).", "r²SCAN response to a field in VASP, 4 runs (99 to 102 atoms): 1,029 to 4,419 s each on 16 vCPUs (AMD EPYC, Intel Xeon).", "r²SCAN+rVV10 force constants in VASP, 4 runs (99 to 102 atoms): 896 to 1,665 s each on 16 vCPUs (AMD EPYC, Intel Xeon).", "r²SCAN+rVV10 elastic constants in VASP, 6 runs (99 to 102 atoms): 1,460 to 1,878 s each on 16 vCPUs (AMD EPYC, Intel Xeon).", "HSE06 levels in VASP, 4 runs (99 to 102 atoms): 299 to 469 s each on 16 vCPUs (AMD EPYC).", "r²SCAN optical spectrum in VASP, 4 runs (99 to 102 atoms): 683 to 1,044 s each on 16 vCPUs (AMD EPYC, Intel Xeon)."]}